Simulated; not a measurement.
{"formula": "Y3MnO6", "space_group": "Cmc2_1", "property": "magnetic ground state among collinear orders", "method": {"name": "r²SCAN+U (U = 1.7 eV on Mn)", "program": "dft", "known_error": "On oxides and halides with a U in our tests, it told rightly whether a magnet has a net moment or is an antiferromagnet in 158 of 184, missed measured ordered moments by 0.3 μB on average, and gave an order to 10 of 11 that really have none. Its competing phases and elements may have used one too. Put on one zero, their energies agreed within 0.13 meV per atom in nine of ten, but about one magnetic run in fifty ended in another state."}, "notes": ["The moments are spins alone, and a site's is that within a sphere whose radius is about 0.4 of its atom's shortest bond.", "A label such as O3 counts that element's sites, in the structure's order.", "In our tests on oxides, the gap in r²SCAN with a U missed measured ones by 0.5 eV on average, and was about as often too wide as too narrow."], "caution": "Some of these results are doubtful; see the notes after them.", "structure": {"cell": {"a": 8.972, "b": 10.801, "c": 5.384}, "sites": [["Y", "4a", 0, 0.105, 0], ["Y", "8b", 0.2058, 0.3832, 0.0557], ["Mn", "4a", 0, 0.3571, 0.5654], ["O", "4a", 0, 0.2796, 0.2575], ["O", "4a", 0, 0.4801, 0.8429], ["O", "8b", 0.1497, 0.253, 0.7452], ["O", "8b", 0.1581, 0.0144, 0.2789]], "relaxed_in": "r²SCAN+U (U = 1.7 eV on Mn)", "starting_structure": "a guess, made by putting other elements into a known structure and scaling its cell"}, "values": {"magnetic_order": "antiferromagnetic", "kind_of_order_is_decided_in_this_method": true, "net_moment_μB_per_formula_unit": 0.0, "site_moments_μB": {"Mn": [3.2, -3.2], "O3": [0.05, -0.05]}, "list_of_orders": [{"order": "spins opposed in all of the Mn–Mn pairs at 4.12 Å, half at 5.71 Å and half at 7.02 Å", "energy_meV_per_magnetic_atom": -4.3}, {"order": "the ground state's order (spins opposed in all of the Mn–Mn pairs at 4.12 Å, all at 5.71 Å and none at 7.02 Å)", "energy_meV_per_magnetic_atom": -4.3}, {"order": "spins opposed in all of the Mn–Mn pairs at 4.12 Å, none at 5.71 Å and all at 7.02 Å", "energy_meV_per_magnetic_atom": -4.3}, {"order": "spins opposed in half of the Mn–Mn pairs at 4.12 Å, half at 5.71 Å and none at 7.02 Å", "energy_meV_per_magnetic_atom": -1.4}, {"order": "parallel spins", "energy_meV_per_magnetic_atom": 0}]}, "ground_state": {"method": "r²SCAN+U", "program": "dft", "energy_above_hull_meV_per_atom": 80}, "notes_on_the_results": {"notes": ["By their coarse meshes of k-points, the list's energies can be several meV off.", "The crystal's relaxation moved far from the starting structure.", "Spins are opposed in all of the Mn–Mn pairs at 4.10 Å and in none at 5.38 Å. The spins form alternating (001) layers, 2.7 Å apart. The pairs that O bridges at over 140° are Mn–O–Mn at 4.10 Å (166°), all opposed.", "This is the lowest state found from nine collinear starts. The list's distances and energies, per Mn, are from rougher runs with fewer k-points, on the structure relaxed from parallel spins. With the two compared states relaxed and with the full k-points, this state lies 5.4 meV per Mn below parallel spins. In rougher runs, whose k-points may differ, another magnetic order lies only 3.0 meV per Mn above the one that is given, and has a gap in r²SCAN+U that is about 0.4 eV narrower. The list leaves out further states, from −1.3 up.", "The electrons with a U may settle in several states, and this is the lowest that a search found in this cell."]}}